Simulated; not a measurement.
{"formula": "Ca2Rh2B", "space_group": "C2/c", "property": "plasma frequency and Fermi velocity", "method": {"name": "r²SCAN", "program": "The DFT code and BoltzTraP2 26.3.1", "known_error": "In our tests on 28 metals, its plasma frequencies missed the measured ones by 13% in the median and were mostly too high, most of all in the magnets Fe and FeSn, at 1.7 and 2.6 times the measured."}, "notes": ["BoltzTraP2 interpolated the bands from 2496 irreducible k-points. The sums over the Fermi surface are at 300 K, without spin–orbit coupling. The plasma frequency is Drude's, unscreened. All electrons are taken to have one mean free path λ, which isn't calculated. Correlations that make electrons heavier are left out."], "structure": {"cell": {"a": 10.467, "b": 5.711, "c": 6.213, "beta": 100.98}, "sites": [["Ca", "8f", 0.1408, 0.1318, 0.1183], ["Rh", "8f", 0.1187, 0.3833, 0.5217], ["B", "4e", 0, 0.541, 0.25]], "relaxed_in": "r²SCAN", "starting_structure": "a calculated one from the Alexandria database"}, "values": {"plasma_frequency_eV": 3.05, "rms_fermi_velocity_1e5_m_per_s": 4.68, "resistivity_times_mean_free_path_1e-16_ohm_m2": 26.2, "lowest_plasma_frequency_eV": 2.44, "highest_plasma_frequency_eV": 3.89, "resistivity_times_mean_free_path_along_best_axis_1e-16_ohm_m2": 17.1, "resistivity_times_mean_free_path_along_worst_axis_1e-16_ohm_m2": 37.3}, "ground_state": {"method": "r²SCAN", "program": "dft", "energy_above_hull_meV_per_atom": 54, "magnetic_order": "none"}, "notes_on_the_results": {"notes": ["The plasma frequency is 3.89 eV at 10° from the normal to the ab plane, 2.61 at 10° from a and 2.44 along b, with a root mean square of 3.05. On their own k-mesh, these sums have 0.30 states per eV and atom at the Fermi level.", "The resistivity times λ is 17.1 × 10⁻¹⁶ Ω m² at 8° from the normal to the ab plane, 34.0 at 8° from a and 37.3 along b, with a harmonic mean of 26.2."]}, "run_times": {"this_property": ["r²SCAN single point with band energies, 8 runs (10 atoms, 288 k-points): from 7 s (bands at 114 k-points) to 30 s (bands at 1,248 k-points) on 16 vCPUs (AMD EPYC), summing to 2.7 min.", "BoltzTraP2, band interpolation and Boltzmann transport, 4 runs (10 atoms, 5 bands): from 3 s (114 irreducible k-points) to 31 s (2,496 irreducible k-points) on 4 vCPUs (AMD EPYC), summing to 42 s.", "Together these used 47 vCPU-minutes."]}}